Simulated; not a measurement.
{"formula": "MgZrRuPt", "space_group": "F-43m", "property": "plasma frequency and Fermi velocity", "method": {"name": "r²SCAN", "program": "The DFT code and BoltzTraP2 26.3.1", "known_error": "In our tests on 28 metals, its plasma frequencies missed the measured ones by 13% in the median and were mostly too high, most of all in the magnets Fe and FeSn, at 1.7 and 2.6 times the measured."}, "notes": ["BoltzTraP2 interpolated the bands from 680 irreducible k-points. The sums over the Fermi surface are at 300 K, without spin–orbit coupling. The plasma frequency is Drude's, unscreened. All electrons are taken to have one mean free path λ, which isn't calculated. Correlations that make electrons heavier are left out."], "values": {"plasma_frequency_eV": 2.61, "rms_fermi_velocity_1e5_m_per_s": 5.68, "resistivity_times_mean_free_path_1e-16_ohm_m2": 43.1}, "structure": {"cell": {"a": 6.41}, "sites": [["Mg", "4a", 0, 0, 0], ["Zr", "4b", 0.5, 0.5, 0.5], ["Ru", "4c", 0.25, 0.25, 0.25], ["Pt", "4d", 0.75, 0.75, 0.75]], "relaxed_in": "r²SCAN", "starting_structure": "a calculated one from the Alexandria database"}, "ground_state": {"method": "r²SCAN", "program": "dft", "energy_above_hull_meV_per_atom": 52, "magnetic_order": "none"}, "notes_on_the_results": {"notes": ["On their own k-mesh, these sums have 0.13 states per eV and atom at the Fermi level."]}, "run_times": {"this_property": ["r²SCAN single point with band energies, 7 runs (4 atoms, 9×9×9 k-mesh): from 7 s (bands at 47 k-points) to 30 s (bands at 680 k-points) on 4 vCPUs (Intel Xeon), summing to 2.1 min.", "BoltzTraP2, band interpolation and Boltzmann transport, 4 runs (4 atoms, 5 bands): from 8 s (47 irreducible k-points) to 13 s (680 irreducible k-points) on 4 vCPUs (Intel Xeon), summing to 40 s.", "Together these used 11 vCPU-minutes."]}}